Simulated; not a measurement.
{"formula": "AcIr3Ge2", "space_group": "P6/mmm", "property": "relaxed structure and formation energy", "method": {"name": "r²SCAN", "program": "our DFT code", "known_error": "On alloys and other crystals with few anions or none in our tests, it missed measured formation enthalpies by 0.05 eV per atom and volumes by 1.5% on average."}, "notes": ["A learned potential took the relaxation's first steps, and DFT finished it. No distortion of lower symmetry was looked for, except any that an order of spins or orbitals brings, so the crystal may be unstable against one.", "The values with spin–orbit coupling rest on a further run, with no atom moved. All the others leave it out. In our tests on six compounds, our DFT code and VASP differed by 0.01 eV per atom on average in the coupling's effect on the formation energy.", "The hull is built from a list of measured and predicted phases of these elements, in the same method. Most of those were relaxed by a learned potential and then loosely by DFT, which in a few left the potential's cell as it was.", "In our tests the cohesive energies of 22 transition metals missed by 0.4 eV per atom on average, and a compound carries its elements' errors in proportion.", "The states at the Fermi level are averaged over about 0.1 eV.", "The formation energy is relative to fcc Ac, fcc Ir and diamond Ge.", "Our list of phases has no other structure of this formula, so none was compared.", "Actinium has no stable isotope, so this crystal is radioactive."], "structure": {"cell": {"a": 5.763, "c": 3.797}, "sites": [["Ac", "1a", 0, 0, 0], ["Ir", "3g", 0.5, 0, 0.5], ["Ge", "2c", "1/3", "2/3", 0]], "relaxed_in": "r²SCAN", "before_relaxation": {"source": "a calculated one from the Alexandria database", "space_group": "P6/mmm", "cell": {"a": 5.791, "c": 3.838}, "sites": [["Ac", "1a", 0, 0, 0], ["Ir", "3g", 0.5, 0, 0.5], ["Ge", "2c", "1/3", "2/3", 0]]}}, "values": {"formation_energy_eV_per_atom": -0.693, "energy_above_hull_meV_per_atom": 0, "cohesive_energy_eV_per_atom": 6.14, "band_gap_eV": 0.0, "states_at_fermi_level_per_eV_per_atom": 0.22, "unenhanced_sommerfeld_coefficient_mJ_per_K2_per_mol_of_atoms": 0.51, "density_g_per_cm3": 14.43, "volume_Å3_per_atom": 18.2, "magnetic_order": "none", "formation_energy_with_spin_orbit_eV_per_atom": -0.67, "band_gap_with_spin_orbit_eV": 0.0, "states_at_fermi_level_with_spin_orbit_per_eV_per_atom": 0.23, "dimensions_of_bonding": 3, "is_polar": false, "nearest_neighbours_Å": {"Ir–Ge": 2.52, "Ac–Ge": 3.33}, "neighbours": {"Ac": "6 Ge at 3.33 Å, 12 Ir at 3.45 Å and 2 Ac at 3.80 Å", "Ir": "4 Ge at 2.52 Å, 4 Ir at 2.88 Å and 4 Ac at 3.45 Å", "Ge": "6 Ir at 2.52 Å, 3 Ac at 3.33 Å and 3 Ge at 3.33 Å"}, "lowest_mixture_of_other_formulas": [{"formula": "AcIr2Ge2", "space_group": "P4/nmm", "share_of_atoms": 0.833, "formation_energy_eV_per_atom": -0.8, "structure_is_by_analogy": true}, {"formula": "Ir", "share_of_atoms": 0.167}], "energy_above_that_mixture_meV_per_atom": -26}, "notes_on_the_results": {"notes": ["The relaxed crystal is itself among the listed phases, one built by analogy with a form of LaIr₃Ge₂.", "No lower state came from starting with parallel spins."]}, "run_times": {"relaxation_and_ground_state": ["The learned potential PET-MAD, first guess at the structure, which DFT may not use (6 atoms): 12 s on 4 vCPUs (Intel Xeon).", "Our DFT code, r²SCAN single point, 5 runs (6 atoms): from 12 s to 26 s (both of those: 324 k-points, spin-polarised, light settings) on 4 vCPUs (Intel Xeon), summing to 92 s.", "Our DFT code, r²SCAN relaxation (6 atoms, 490 k-points, 5 steps): 58 s on 4 vCPUs (Intel Xeon).", "Our DFT code, r²SCAN relaxation (6 atoms, 1,053 k-points, 5 steps): 42 s on 16 vCPUs (Intel Xeon).", "Our DFT code, r²SCAN single point with band energies (6 atoms, 539 k-points, bands at 185 k-points): 24 s on 4 vCPUs (Intel Xeon).", "Our DFT code, r²SCAN single point with density of states (6 atoms, 200 k-points, 1,600-point k-mesh for the density of states): 21 s on 4 vCPUs (Intel Xeon).", "Our DFT code, r²SCAN+SOC single point with density of states (6 atoms, 200 k-points, 1,600-point k-mesh for the density of states): 76 s on 16 vCPUs (Intel Xeon).", "Together these used 45 vCPU-minutes."]}}